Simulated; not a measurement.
{"formula": "Ti5Fe4Pt", "space_group": "P4/mmm", "property": "orbital make-up of the electronic states", "method": {"name": "r²SCAN, with Löwdin's projections of the states", "program": "our DFT code", "known_error": "In our tests on 61 crystals, our DFT code and VASP agreed within 0.05 eV on a centre and 1 point on a share nine times in ten, but another choice of orbitals often changes a share by 10 to 60% of itself, and typically moves a centre by 0.1 eV, or by 0.3 for an early metal's d and 0.7 for a metal's p."}, "notes": ["Our DFT code projects the states on free atoms' orbitals, made orthogonal by Löwdin's method, and our own script averages over energy, so counts and shares are approximate.", "A shell's centre is the mean energy of the middle 80% of its filled states, over all its element's atoms, and its marks are the means around their 10% and 90% points. Its count includes its share of the bonds, so a formally empty shell has one too.", "Energies are from the Fermi level, and states are counted down to −12 eV, or −17 for Ti 3d. A shell may have gaps between its marks, so its centre is a mean and needn't be a level. Weight in a distant band can pull a mark far out, and the centre too.", "Densities of states are of both spins, and are converged to about 5%, except beside narrow peaks and in dips. Those at the Fermi level are averaged over about 0.1 eV, so beside a steep edge they take in its tail.", "The rest of the states lies in shells that aren't named, such as most elements' outer s, or in no orbital, as between the atoms. Most metals' empty p shells aren't projected on, so their neighbours' counts and shares take in part of that weight.", "These states are calculated without spin–orbit coupling, which would split Pt 5d.", "The remaining notes are on the crystal's structure and ground state.", "r²SCAN puts the magnetic metals Cr, Fe and Co too low in energy beside many of their compounds, so one that has been made can seem unstable, most of all where that element is among its competing phases.", "r²SCAN can give a metal moments that are too large, or that the real one lacks, and can choose the wrong order."], "caution": "The crystal's structure or ground state is in some doubt; see the notes after the results.", "structure": {"cell": {"a": 3.032, "c": 15.175}, "sites": [["Ti", "1a", 0, 0, 0], ["Ti", "2g", 0, 0, 0.1961], ["Ti", "2g", 0, 0, 0.3889], ["Fe", "2h", 0.5, 0.5, 0.0989], ["Fe", "2h", 0.5, 0.5, 0.2986], ["Pt", "1d", 0.5, 0.5, 0.5]], "relaxed_in": "r²SCAN", "starting_structure": "a calculated one from the Alexandria database"}, "values": {"filled_shells": {"Ti 3d": {"electrons_per_atom": 2.9, "centre_eV": -2.12, "lower_mark_eV": -4.3, "upper_mark_eV": -0.6}, "Fe 3d": {"electrons_per_atom": 6.9, "centre_eV": -2.1, "lower_mark_eV": -3.5, "upper_mark_eV": -0.7}, "Pt 5d": {"electrons_per_atom": 8.9, "centre_eV": -4.47, "lower_mark_eV": -5.8, "upper_mark_eV": -2.3}}, "states_at_the_fermi_level_per_eV_per_atom": 0.62, "mean_states_per_eV_per_atom_in_ranges_from_the_fermi_level": {"−1.5 to 0 eV": 1.0, "−0.3 to 0 eV": 0.63, "0 to 0.3 eV": 0.67, "0 to 1.5 eV": 0.98}, "shares_at_the_fermi_level_percent": {"Fe 3d": 39, "Ti 3d": 38, "Pt 5d": 5, "the rest": 18}, "states_at_the_fermi_level_per_eV_per_atom_of_its_element": {"Ti 3d": 0.48, "Fe 3d": 0.61, "Pt 5d": 0.3}}, "ground_state": {"method": "r²SCAN", "program": "our DFT code", "energy_above_hull_meV_per_atom": 42, "magnetic_order": "ferrimagnetic", "kind_of_order_is_decided_in_this_method": false}, "notes_on_the_results": {"notes": ["Within 1.5 eV of the Fermi level the density of states, per eV and atom and averaged over about 0.1 eV, is highest (1.42) at +1.40 eV. Within 1.5 eV of the Fermi level it is lowest (0.61) at −0.05 eV.", "The remaining notes are on the crystal's structure and ground state.", "The magnetic order is undecided, since the lowest states are too close to rank with confidence."]}, "run_times": {"this_property": ["Our DFT code, r²SCAN single point with density of states, 2 runs (10 atoms, 2,420-point k-mesh for the density of states, spin-polarised): 57 s (432 k-points) and 1.8 min (1,296 k-points) on 16 vCPUs (AMD EPYC)."]}}